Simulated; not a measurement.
{"reaction": "SnH3(OEt) → SnH4 + MeCHO", "what": "β-Hydride elimination from OEt in ethoxotrihydridotin, in the gas", "ligands": {"OEt": "ethoxo"}, "about": "Each species is calculated as one uncharged molecule in vacuum, in its lowest form found, whatever its form in a real solid, liquid or vapour. Molecules are chosen to fill series, and some have never been made.", "series": ["β-Hydride elimination from OEt in MH3(OEt), in the gas", "β-Hydride elimination from X in SnH3X, in the gas", "β-Hydride elimination from OEt in Sn(OEt)Z3, in the gas"], "method": {"program": "The DFT code, in Gaussian basis sets, with all electrons and scalar relativity (X2C).", "structures": "Shapes, conformers and spins were searched with the learned potential OrbMol-v2. The lowest few of each spin were then relaxed in PBE0-D3(BJ), which also gave the harmonic vibrations. That used x2c-TZVPPall on C and H, and the energies' basis on other atoms.", "energies": "Single points on those structures, each with a search for lower electronic states, in x2c-TZVPPall (quadruple zeta from K on) with added diffuse functions, and with no counterpoise correction. Open shells are unrestricted, and so is a singlet where that lowers it. Each species has the spin that is lowest in ωB97M-V, which is the main method. ωB97M(2) is a double hybrid.", "CCSD(T)": "On restricted Hartree–Fock orbitals, in x2c-TZVPPall, plus MP2's change on going to x2c-QZVPPall with added diffuse functions. Hf to Hg instead have cc-pwCVTZ-PP and cc-pwCVQZ-PP, with core potentials. The valence is correlated, with any shells just under it, and the rest is frozen. It isn't extrapolated to a complete basis.", "thermal_terms": "An ideal gas at 1 bar, of rigid rotors with PBE0-D3(BJ)'s unscaled harmonic vibrations. The entropy of modes under about 100 cm⁻¹ is damped by Grimme's formula. Only one conformer counts, so entropies and free energies of floppy molecules are rough. All the methods share these terms, and the spin–orbit shift.", "charges_and_bond_orders": "Intrinsic charges and spin populations come from the DFT code's own form of intrinsic atomic orbitals, and bond orders are Wiberg–Mayer indices in similar orbitals.", "spin_orbit_coupling": "Its shift is that of self-consistent two-component PBE0, in a triple-zeta basis with spin–orbit core potentials on heavy atoms. A light degenerate radical has its first-order lowering instead, and a free F, Cl or Br atom has its hydride's shift plus that lowering (an atom's from the DFT code's built-in PBE atom)."}, "check_against_measurements": "This kind of step is unchecked, as the check had no such case. On 16 measured enthalpies of reductive elimination (of H2, CH4, SiH4 or a halogen, mostly from groups 13 and 14), ωB97M-V is off by a mean of 11 kJ/mol (3.7%), and passes the marks that were set beforehand.", "check_of_the_search": "Of 139 random reactions that were searched again, with 2.5 times the effort and other random starts, 0 of 263 species and 2 of 32 saddles came out over 4 kJ/mol lower. The largest fall in a barrier was 41 kJ/mol (13%). The reaction enthalpies moved by a mean of 0.1 kJ/mol (0.04%). That leaves out 1 whose repeat hadn't ended.", "products_less_reactants": {"enthalpy_at_298_K_kJ_per_mol": {"ωB97M-V": 73.1, "PBE0-D3(BJ)": 77.6, "r²SCAN-D4": 77.4, "ωB97M(2)": 75.6, "CCSD(T)": 76.1}, "agreement": "The 5 values agree on its sign. They span 5 kJ/mol, or 6% of ωB97M-V's.", "its_parts_kJ_per_mol": {"ωB97M-V electronic energy": 92.4, "spin–orbit shift": -0.2, "PBE0-D3(BJ) zero-point energy": -22.0, "heating to 298 K": 2.8}, "PBE0-D3(BJ)_entropy_at_298_K_J_per_mol_K": 141, "ωB97M-V_Gibbs_energy_at_1_bar_kJ_per_mol": {"298 K": 31, "500 K": 1, "700 K": -29}, "D3(BJ)_dispersion's_part_of_PBE0's_value_kJ_per_mol": 6.7}, "barrier": {"path": "One step, in the reactant's spin, in which a hydrogen moves from the ligand's β carbon to the centre, through a four-membered ring. No other mechanism was searched, and one may be faster.", "search": "It's the lowest found in 16 tries with the learned potential OrbMol-v2, refined in PBE0-D3(BJ). It was followed downhill to both sides in PBE0-D3(BJ) too.", "check_against_measurements": "This reaction counts as unchecked, as the check had too few cases like it. A check on 9 measured activation energies (of β-hydride elimination from alkyls of B, Al and Ga, and of the decay of SiH4, Si2H6 and GeH4) missed its marks, as only 5 gave a saddle in PBE0. With ωB97M-V added for such saddles, 9 of the same cases give one, and ωB97M-V is off by a mean of 10 kJ/mol (6.3%), and most on Si2H6, whose saddle lies under its products. Its changes between like molecules are 83% off, and too few are clear for a verdict.", "from_the_separate_reactants_to_the_saddle_without_tunnelling": {"enthalpy_at_298_K_kJ_per_mol": {"ωB97M-V": 213.6, "PBE0-D3(BJ)": 203.8, "r²SCAN-D4": 197.1, "ωB97M(2)": 219.2, "CCSD(T)": 218.9}, "agreement": "The 5 values agree on its sign. They span 22 kJ/mol, or 10% of ωB97M-V's.", "its_parts_kJ_per_mol": {"ωB97M-V electronic energy": 230.4, "spin–orbit shift": -0.1, "PBE0-D3(BJ) zero-point energy": -15.5, "heating to 298 K": -1.2}, "PBE0-D3(BJ)_entropy_at_298_K_J_per_mol_K": -3, "ωB97M-V_Gibbs_energy_at_1_bar_kJ_per_mol": {"298 K": 215, "500 K": 214, "700 K": 214}, "D3(BJ)_dispersion's_part_of_PBE0's_value_kJ_per_mol": -1.4}, "saddle_in_PBE0-D3(BJ)": {"imaginary_wavenumber_cm⁻¹": 765, "breaking": [{"bond": "C–H", "length_Å": 1.42, "order": 0.45}, {"bond": "Sn–O", "length_Å": 2.346, "order": 0.18}], "forming": [{"bond": "Sn–H", "length_Å": 1.891, "order": 0.37}], "moving_hydrogen's_intrinsic_charge_e": -0.09, "centre's_intrinsic_charge_e": 0.92, "atoms_Å": "Sn 0.000 0.000 0.000; H -0.132 1.204 1.190; H -1.210 -1.207 0.373; H -0.033 0.287 -1.670; C 3.426 -1.350 -0.482; C 2.515 -0.430 0.289; O 2.222 0.724 -0.203; H 3.472 -2.349 -0.044; H 4.423 -0.902 -0.443; H 3.122 -1.407 -1.526; H 2.672 -0.507 1.383; H 1.367 -1.263 0.332"}}, "rates": {"method": "Transition-state theory for this one path, with no tunnelling or recrossing. It's capped where the step or its reverse would outrun the collisions of hard spheres 5 Å across. It's the forward rate alone, in the high-pressure limit, so a small molecule at a reactor's pressure can be far slower, and a surface far faster. The rates aren't checked against measurements, and an error of 10 kJ/mol changes one 8-fold at 300 °C. The methods share their entropies, whose error can be tenfold too, and isn't in the spread.", "200 °C": {"log10_of_the_rate_per_s": {"ωB97M-V": -10.7, "PBE0-D3(BJ)": -9.6, "r²SCAN-D4": -8.8, "ωB97M(2)": -11.3, "CCSD(T)": -11.2}, "spread_across_methods_in_powers_of_ten": 2.4, "in_ωB97M-V": {"set_by": "the saddle", "ΔH_kJ_per_mol": 213, "log10_of_the_prefactor_of_exp(−ΔH/RT)_per_s": 12.9}}, "300 °C": {"log10_of_the_rate_per_s": {"ωB97M-V": -6.4, "PBE0-D3(BJ)": -5.5, "r²SCAN-D4": -4.9, "ωB97M(2)": -6.9, "CCSD(T)": -6.9}, "spread_across_methods_in_powers_of_ten": 2.0, "in_ωB97M-V": {"set_by": "the saddle", "ΔH_kJ_per_mol": 213, "log10_of_the_prefactor_of_exp(−ΔH/RT)_per_s": 13.0}}, "400 °C": {"log10_of_the_rate_per_s": {"ωB97M-V": -3.4, "PBE0-D3(BJ)": -2.7, "r²SCAN-D4": -2.2, "ωB97M(2)": -3.9, "CCSD(T)": -3.9}, "spread_across_methods_in_powers_of_ten": 1.7, "in_ωB97M-V": {"set_by": "the saddle", "ΔH_kJ_per_mol": 213, "log10_of_the_prefactor_of_exp(−ΔH/RT)_per_s": 13.1}}}, "species": [{"species": "SnH3(OEt)", "name": "ethoxotrihydridotin", "formula": "C2H8OSn", "spin": "singlet", "starts_relaxed": {"by the learned potential": 24, "by DFT, until clearly higher": 3}, "in_PBE0-D3(BJ)": {"bonds_to_the_centre": [{"ligand": "H", "count": 2, "distances_Å": {"Sn–H": 1.711}, "bond_order": 0.92, "relaxed_force_constant_N_per_m": 218, "ligand's_intrinsic_charge_e": -0.16}, {"ligand": "H", "count": 1, "distances_Å": {"Sn–H": 1.7}, "bond_order": 0.95, "relaxed_force_constant_N_per_m": 228, "ligand's_intrinsic_charge_e": -0.13}, {"ligand": "OEt", "count": 1, "distances_Å": {"Sn–O": 1.969}, "bond_order": 0.72, "relaxed_force_constant_N_per_m": 317, "ligand's_intrinsic_charge_e": -0.49}], "angles_degrees": {"H–Sn–H": [111, 113], "H–Sn–O": [104, 107]}, "centre's_charge_e": {"intrinsic": 0.95, "Bader": 1.67}, "dipole_moment_D": 1.3, "highest_filled_level_eV": -7.46, "orbital_gap_eV": 6.96, "zero_point_energy_kJ_per_mol": 235.8, "entropy_at_298_K_J_per_mol_K": 349, "strongest_harmonic_infrared_bands_[cm⁻¹,km/mol]": [[638, 95], [685, 166], [1141, 139], [1932, 261], [1979, 127]], "atoms_Å": "Sn 0.000 0.000 0.000; H 0.170 0.808 1.499; H -1.032 -1.357 0.147; H -0.429 1.034 -1.279; C 3.777 -1.938 -0.243; C 2.438 -1.570 0.351; O 1.781 -0.669 -0.509; H 4.307 -2.638 0.406; H 4.393 -1.047 -0.371; H 3.642 -2.404 -1.221; H 2.588 -1.125 1.347; H 1.838 -2.481 0.498"}}, {"species": "SnH4", "name": "tin tetrahydride", "formula": "H4Sn", "spin": "singlet", "starts_relaxed": {"by the learned potential": 16, "by DFT, until clearly higher": 3}, "in_PBE0-D3(BJ)": {"bonds_to_the_centre": [{"ligand": "H", "count": 4, "distances_Å": {"Sn–H": 1.706}, "bond_order": 0.96, "relaxed_force_constant_N_per_m": 222, "ligand's_intrinsic_charge_e": -0.14}], "angles_degrees": {"H–Sn–H": [109, 110]}, "centre's_charge_e": {"intrinsic": 0.55, "Bader": 1.38}, "dipole_moment_D": 0.0, "highest_filled_level_eV": -9.16, "orbital_gap_eV": 8.84, "zero_point_energy_kJ_per_mol": 68.0, "entropy_at_298_K_J_per_mol_K": 229, "strongest_harmonic_infrared_bands_[cm⁻¹,km/mol]": [[682, 427], [1955, 525]], "atoms_Å": "Sn 0.000 0.000 0.000; H 1.240 -0.938 -0.701; H 0.524 1.616 0.150; H -0.377 -0.620 1.543; H -1.387 -0.060 -0.990"}}, {"species": "MeCHO", "name": "acetaldehyde", "formula": "C2H4O", "smiles": "CC=O", "spin": "singlet"}], "run_times": ["search over shapes, conformers and spins, with the learned potential OrbMol-v2, 3 runs (5 to 12 atoms): 14 to 45 s each on 4 vCPUs (AMD EPYC).", "PBE0-D3(BJ) relaxations and vibrations, in the DFT code, 3 runs (5 to 12 atoms): 23 to 272 s each on 4 vCPUs (AMD EPYC).", "single points in four functionals, with PBE0's charges and bond orders, in the DFT code, 4 runs (5 to 12 atoms): 18 to 112 s each on 4 vCPUs (AMD EPYC).", "PBE0 single points without and with spin–orbit coupling, in the DFT code, 4 runs (5 to 12 atoms): 4 to 10 s each on 4 vCPUs (AMD EPYC).", "CCSD(T) in a triple-zeta basis, and MP2 in a quadruple-zeta one, in the DFT code, 2 runs (12 atoms): 36 to 43 s each on 16 vCPUs (AMD EPYC).", "CCSD(T) in a triple-zeta basis, and MP2 in a quadruple-zeta one, in the DFT code, 2 runs (5 to 7 atoms): 10 to 11 s each on 4 vCPUs (AMD EPYC).", "search for the saddle point, with the learned potential OrbMol-v2 (12 atoms): 96 s on 4 vCPUs (AMD EPYC).", "PBE0-D3(BJ) saddle search and vibrations, in the DFT code (12 atoms): 261 s on 4 vCPUs (AMD EPYC)."]}